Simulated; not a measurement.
{"formula": "Ni9Ga2Ge", "space_group": "P4/mmm", "property": "relaxed structure and formation energy", "method": {"name": "r²SCAN", "program": "dft", "known_error": "On magnetic metals in our tests, it missed measured formation enthalpies by 0.08 eV per atom and volumes by 2% on average. Its competing phases and elements may have used any of our builds. Put on one zero, their energies agreed within 0.13 meV per atom in nine of ten, but about one magnetic run in fifty ended in another state."}, "notes": ["A learned potential took the relaxation's first steps, and DFT finished it. No distortion of lower symmetry was looked for, except any that an order of spins or orbitals brings, so the crystal may be unstable against one.", "The hull is built from a list of measured and predicted phases of these elements, in the same method. Most of those were relaxed by a learned potential and then loosely by DFT, which in a few left the potential's cell as it was.", "In our tests the cohesive energies of 22 transition metals missed by 0.4 eV per atom on average, and a compound carries its elements' errors in proportion.", "The states at the Fermi level are averaged over about 0.1 eV.", "A label such as Ni1 counts that element's sites, in the structure's order.", "The formation energy is relative to ferromagnetic fcc Ni, α-Ga and diamond Ge.", "Our list of phases has no other structure of this formula, so none was compared."], "caution": "Some of these results are doubtful; see the notes after them.", "structure": {"cell": {"a": 3.536, "c": 10.618}, "sites": [["Ni", "1a", 0, 0, 0], ["Ni", "2e", 0, 0.5, 0.5], ["Ni", "2g", 0, 0, 0.3325], ["Ni", "4i", 0, 0.5, 0.1658], ["Ga", "2h", 0.5, 0.5, 0.3339], ["Ge", "1c", 0.5, 0.5, 0]], "relaxed_in": "r²SCAN", "before_relaxation": {"source": "a calculated one from the Alexandria database", "space_group": "P4/mmm", "cell": {"a": 3.581, "c": 10.74}, "sites": [["Ni", "1a", 0, 0, 0], ["Ni", "2e", 0, 0.5, 0.5], ["Ni", "2g", 0, 0, 0.3324], ["Ni", "4i", 0, 0.5, 0.1656], ["Ga", "2h", 0.5, 0.5, 0.3341], ["Ge", "1c", 0.5, 0.5, 0]]}}, "values": {"formation_energy_eV_per_atom": -0.268, "energy_above_hull_meV_per_atom": 0, "cohesive_energy_eV_per_atom": 4.55, "band_gap_eV": 0.0, "states_at_fermi_level_per_eV_per_atom": 0.55, "unenhanced_sommerfeld_coefficient_mJ_per_K2_per_mol_of_atoms": 1.31, "density_g_per_cm3": 9.26, "volume_Å3_per_atom": 11.07, "magnetic_order": "ferromagnetic", "kind_of_order_is_decided_in_this_method": true, "net_moment_μB_per_formula_unit": 2.33, "dimensions_of_bonding": 3, "is_polar": false, "nearest_neighbours_Å": {"Ni–Ga": 2.5, "Ni–Ge": 2.5, "Ni–Ni": 2.5}, "neighbours": {"Ni1": "8 Ni at 2.50 Å and 4 Ge at 2.50 Å [cuboctahedron]", "Ni2": "4 Ga at 2.50 Å and 8 Ni (4 at 2.50 and 4 at 2.51 Å) [cuboctahedron]", "Ni3": "4 Ga at 2.50 Å and 8 Ni (4 at 2.50 and 4 at 2.51 Å) [cuboctahedron]", "Ni4": "8 Ni at 2.50 Å, 2 Ge at 2.50 Å and 2 Ga at 2.51 Å [cuboctahedron]", "Ga": "12 Ni (8 at 2.50 and 4 at 2.51 Å) [cuboctahedron]", "Ge": "12 Ni at 2.50 Å [cuboctahedron]"}, "shortest_distances_of_other_pairs_Å": {"Ga–Ga": 3.53, "Ge–Ge": 3.54, "Ga–Ge": 3.55}, "lowest_mixture_of_other_formulas": [{"formula": "Ni6GaGe", "space_group": "P4/mmm", "share_of_atoms": 0.667, "formation_energy_eV_per_atom": -0.263, "structure_is_from": "the Materials Project"}, {"formula": "Ni3Ga", "space_group": "Pm-3m", "share_of_atoms": 0.333, "formation_energy_eV_per_atom": -0.278, "structure_is_from": "the Materials Project"}], "energy_above_that_mixture_meV_per_atom": 0}, "notes_on_the_results": {"notes": ["The relaxed crystal is itself among the listed phases, one from Alexandria.", "DFT often gives a metal weak moments that the real one lacks, so this one's may not be real."]}, "run_times": {"relaxation_and_ground_state": ["The learned potential PET-OMat, first guess at the structure, which DFT may not use (12 atoms): 8 s on 4 vCPUs (AMD EPYC).", "r²SCAN single point, 12 runs (12 atoms): from 12 s (256 k-points, light settings) to 64 s (256 k-points, spin-polarised, light settings) on 4 vCPUs (AMD EPYC), summing to 4.7 min.", "r²SCAN single point (12 atoms, 726 k-points, spin-polarised): 14 s on 16 vCPUs (AMD EPYC).", "r²SCAN relaxation (12 atoms, 288 k-points, spin-polarised, 5 steps): 14 s on 16 vCPUs (AMD EPYC).", "r²SCAN single point with band energies (12 atoms, 726 k-points, bands at 164 k-points, spin-polarised): 29 s on 16 vCPUs (AMD EPYC).", "Together these used 35 vCPU-minutes."]}}